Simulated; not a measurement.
{"formula": "Ca3MgMnO6", "space_group": "R-3c", "property": "effective masses", "method": {"name": "r²SCAN+U without spin–orbit coupling or phonons, as the bare bands' conductivity masses, averaged over each edge's carriers at 300 K", "program": "The DFT code and BoltzTraP2 26.3.1"}, "notes": ["A carrier's mass is the harmonic mean over directions.", "The distance to the next band is the least at one k-point, among the states within 0.1 eV of the edge.", "The moments are held in their order, which a real crystal may have lost at 300 K. Another order, even of nearly the same energy, can halve or double a heavy mass.", "These masses can depend strongly on the U, and with the same U two codes differed by a quarter in one of our tests. Real carriers in such a crystal may hop as small polarons, which are left out.", "Coordinates of k are in the reciprocal axes of the conventional cell.", "The remaining notes are on the crystal's structure and ground state.", "In our tests on oxides, the gap in r²SCAN with a U missed measured ones by 0.5 eV on average, and was about as often too wide as too narrow.", "r²SCAN+U can choose the wrong magnetic order, or give one to a crystal that really has none."], "caution": "Some of these results are doubtful; see the notes after them.", "values": {"electron_mass_mₑ": 4.7, "electron_masses_by_direction_mₑ": {"in the ab plane": 4.5, "along c": 5.1}, "electron_density_of_states_mass_mₑ": 8.8, "effective_density_of_conduction_states_at_300_K_per_cm3": 6.6e+20, "conduction_bottom_at": "Γ", "distance_to_the_next_conduction_band_of_its_spin_eV": 0.0, "hole_mass_mₑ": 5.5, "hole_masses_by_direction_mₑ": {"in the ab plane": 5.0, "along c": 6.9}, "hole_density_of_states_mass_mₑ": 4.5, "effective_density_of_valence_states_at_300_K_per_cm3": 2.4e+20, "valence_top_at": "zone-boundary point k = (0, 1, 0.5)", "distance_to_the_next_valence_band_of_its_spin_eV": 0.03}, "structure": {"cell": {"a": 9.13, "c": 10.518}, "sites": [["Ca", "18e", 0.3632, 0, 0.25], ["Mg", "6a", 0, 0, 0.25], ["Mn", "6b", 0, 0, 0], ["O", "36f", 0.025, 0.1774, 0.3905]], "relaxed_in": "r²SCAN+U (U = 1.7 eV on Mn)", "starting_structure": "a guess, made by putting other elements into another crystal's structure, and relaxing or resizing it with learned potentials"}, "ground_state": {"method": "r²SCAN+U", "program": "dft", "energy_above_hull_meV_per_atom": 0, "magnetic_order": "antiferromagnetic"}, "notes_on_the_results": {"notes": ["Two bands of one spin meet at the conduction bottom."], "on_the_method": {"known_error": "We have no test on magnets or on bands as narrow as its electrons' and holes', whose masses depend strongly on the functional and the U, and whose real carriers often hop as small polarons."}}, "run_times": {"this_property": ["r²SCAN+U single point with band energies, 5 runs (22 atoms, 175 k-points, spin-polarised): from 18 s (bands at 46 k-points) to 76 s (bands at 296 k-points) on 16 vCPUs (AMD EPYC), summing to 4.7 min.", "BoltzTraP2, band interpolation and Boltzmann transport (22 atoms, 18 bands, 554 irreducible k-points): 9 s on 4 vCPUs (Intel Xeon).", "Together these used 76 vCPU-minutes."]}}